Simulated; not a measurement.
{"series": "Ta through openings in monolayer 1T-PtSe₂", "what_changes": "the opening", "about": "These values are gathered from the members' own records, and the series may have further members that aren't given here. A pair of members is compared in the methods that have both. The methods disagree on it if two put it in opposite orders, each by more than any stated margin, and it's otherwise too close to tell if one is within that margin. Signs are counted likewise. A percentage is null where the mean size is within the margin. Agreement between methods doesn't show that they're right.", "quantities": [{"quantity": "the barrier for one neutral atom to pass through, from where it lands on the upper face (0 where it falls into the opening; a low one can hide a deep trap, as it leaves out the energy to get away), in eV", "methods_and_checks": ["Plane-wave PAW DFT in our DFT code, on a neutral, free-standing sheet. r²SCAN+rVV10 (in TaS₂ and NbS₂, rev-vdW-DF2) relaxed the minima and paths, which the learned potential PET-MAD-S 1.6 proposed, and the other functionals are single points at its structures. The barriers are unchecked, as we found no measured one for a metal's passage through a known opening. Against related measurements, mostly on supported sheets or bulk crystals, r²SCAN+rVV10 missed two of our marks. Taking a top under the free atom's energy plus 0.3 eV as passable, it gave 4 of 5 reported outcomes (3 of them inferred with DFT's help), but not the only one that was blocked, Au at bilayer silica. For K on graphene it gave a binding 46% (0.46 eV) stronger, and a height just over 7% lower, than those on graphite, against marks of 25% and 7%. It met our marks on 6 bond lengths in graphene's holes (1.2% off on average; 4 are EXAFS fits of N-doped carbon powders) and on adatoms' sites and magnetism (5 of 6 right, but not Co's site). The search can miss a lower path or minimum. A second one, with other random starts and twice the effort, moved 5 of 58 random cases' barriers by over 0.1 eV: one down by 0.4 eV (53%), and four up by 8 to 14%. Another learned potential led DFT to a barrier over 0.1 eV lower in 2 of 27 (by 4 to 5%), and to such a deeper minimum in 1 of 28 (by 7% of its binding). Cells about twice as large moved 10 barriers by 0.05 eV on average (1.5% of their mean, but 45% of the smallest), and their binding energies by up to 7%, though the cases that depend most on the k-mesh weren't among them. In 4 cases VASP, on the same structures, differed by up to 0.02 eV in the barrier (at most 8%) and up to 0.13 eV in the binding energy (29% of that one)."], "members": [{"member": "no defect", "note": "In its deepest minimum the guest has taken the site of one Pt, which it has pushed 1.9 Å away. That minimum still counts, as that atom keeps at least half of its bonds. The finer k-mesh moved r²SCAN+rVV10's binding energy from 7.74 to 7.39 eV, so it probably depends on the cell's size too. On that mesh the guest leaves a band partly filled, which at this coverage costs an energy that a lone atom wouldn't pay.", "r²SCAN+rVV10": 1.25, "HSE06+rVV10": 1.35, "rev-vdW-DF2": 1.11, "RPBE": 1.22}, {"member": "one Pt vacancy", "note": "From above the atom relaxes as far as it does from below, so no barrier was found on the way in. What holds it back is the depth of its minimum. From below, another drop stopped further out, at a height of -1.0 Å and 5.3 eV higher in r²SCAN+rVV10, and the hop in from there wasn't climbed.", "r²SCAN+rVV10": 0.0}, {"member": "one Se vacancy in the upper face", "note": "On the way from below the atom meets a trap, out of which it has to climb about 0.8 eV in r²SCAN+rVV10, more than the barrier from that side. In r²SCAN+rVV10 the cell's moment is 1 μB at the upper landing and 3 at the top, so the barrier assumes that the spin changes freely on the way. The finer k-mesh moved r²SCAN+rVV10's barrier from 3.00 to 3.44 eV, so it probably depends on the cell's size too.", "r²SCAN+rVV10": 3.44, "HSE06+rVV10": 3.59, "rev-vdW-DF2": 2.95, "RPBE": 2.68}, {"member": "two Se vacancies, one in each face and as close as they can be", "note": "A trap lies on the path, out of which the atom has to climb about 1.6 eV in r²SCAN+rVV10, more than the barrier from above. A negative barrier means that those single points put the top's structure under the landing's, so that they show no barrier at that structure. The finer k-mesh moved r²SCAN+rVV10's binding energy from 8.12 to 8.38 eV, so it probably depends on the cell's size too.", "r²SCAN+rVV10": 0.06, "HSE06+rVV10": 0.12, "rev-vdW-DF2": -0.05, "RPBE": -0.06}], "agreement": {"margin": 0.1, "all methods": {"on_each_member's_sign": {"agree": 2, "disagree": 0, "too_close_to_tell": 1}, "on_each_pair's_order": {"agree": 3, "disagree": 0}}, "HSE06+rVV10 against r²SCAN+rVV10": {"on_each_member's_sign": {"agree": 2, "disagree": 0, "too_close_to_tell": 1}, "on_each_pair's_order": {"agree": 3, "disagree": 0}, "mean_difference": 0.103, "mean_absolute_difference_as_percent_of_the_mean_size": 6.5, "mean_absolute_difference_in_changes_between_members_as_percent_of_their_mean_size": 2.7}, "rev-vdW-DF2 against r²SCAN+rVV10": {"on_each_member's_sign": {"agree": 2, "disagree": 0, "too_close_to_tell": 1}, "on_each_pair's_order": {"agree": 3, "disagree": 0}, "mean_difference": -0.247, "mean_absolute_difference_as_percent_of_the_mean_size": 15.6, "mean_absolute_difference_in_changes_between_members_as_percent_of_their_mean_size": 11.2}, "RPBE against r²SCAN+rVV10": {"on_each_member's_sign": {"agree": 2, "disagree": 0, "too_close_to_tell": 1}, "on_each_pair's_order": {"agree": 3, "disagree": 0}, "mean_difference": -0.303, "mean_absolute_difference_as_percent_of_the_mean_size": 19.2, "mean_absolute_difference_in_changes_between_members_as_percent_of_their_mean_size": 21.6}}}, {"quantity": "the atom's binding energy in the deepest minimum that was found at the opening with the sheet's atoms in their places, from the free atom (positive where it binds), in eV", "methods_and_checks": ["Plane-wave PAW DFT in our DFT code, on a neutral, free-standing sheet. r²SCAN+rVV10 (in TaS₂ and NbS₂, rev-vdW-DF2) relaxed the minima and paths, which the learned potential PET-MAD-S 1.6 proposed, and the other functionals are single points at its structures. The barriers are unchecked, as we found no measured one for a metal's passage through a known opening. Against related measurements, mostly on supported sheets or bulk crystals, r²SCAN+rVV10 missed two of our marks. Taking a top under the free atom's energy plus 0.3 eV as passable, it gave 4 of 5 reported outcomes (3 of them inferred with DFT's help), but not the only one that was blocked, Au at bilayer silica. For K on graphene it gave a binding 46% (0.46 eV) stronger, and a height just over 7% lower, than those on graphite, against marks of 25% and 7%. It met our marks on 6 bond lengths in graphene's holes (1.2% off on average; 4 are EXAFS fits of N-doped carbon powders) and on adatoms' sites and magnetism (5 of 6 right, but not Co's site). The search can miss a lower path or minimum. A second one, with other random starts and twice the effort, moved 5 of 58 random cases' barriers by over 0.1 eV: one down by 0.4 eV (53%), and four up by 8 to 14%. Another learned potential led DFT to a barrier over 0.1 eV lower in 2 of 27 (by 4 to 5%), and to such a deeper minimum in 1 of 28 (by 7% of its binding). Cells about twice as large moved 10 barriers by 0.05 eV on average (1.5% of their mean, but 45% of the smallest), and their binding energies by up to 7%, though the cases that depend most on the k-mesh weren't among them. In 4 cases VASP, on the same structures, differed by up to 0.02 eV in the barrier (at most 8%) and up to 0.13 eV in the binding energy (29% of that one)."], "members": [{"member": "no defect", "note": "In its deepest minimum the guest has taken the site of one Pt, which it has pushed 1.9 Å away. That minimum still counts, as that atom keeps at least half of its bonds. The finer k-mesh moved r²SCAN+rVV10's binding energy from 7.74 to 7.39 eV, so it probably depends on the cell's size too. On that mesh the guest leaves a band partly filled, which at this coverage costs an energy that a lone atom wouldn't pay.", "r²SCAN+rVV10": 7.39, "HSE06+rVV10": 7.23, "rev-vdW-DF2": 7.39, "RPBE": 6.65}, {"member": "one Pt vacancy", "r²SCAN+rVV10": 12.33, "HSE06+rVV10": 12.48, "rev-vdW-DF2": 11.63, "RPBE": 10.83}, {"member": "one Se vacancy in the upper face", "note": "In r²SCAN+rVV10 a minimum with an atom of the sheet out of its place lies 1.45 eV deeper. In r²SCAN+rVV10 a minimum away from the opening lies 0.23 eV deeper. In its deepest minimum the guest has opened a bond of the sheet, and pushed one Pt 1.6 Å from its site. That minimum still counts, as each atom keeps at least half of its bonds. The finer k-mesh moved r²SCAN+rVV10's barrier from 3.00 to 3.44 eV, so it probably depends on the cell's size too.", "r²SCAN+rVV10": 7.87, "HSE06+rVV10": 7.79, "rev-vdW-DF2": 7.56, "RPBE": 6.65}, {"member": "two Se vacancies, one in each face and as close as they can be", "note": "In r²SCAN+rVV10 a minimum with an atom of the sheet out of its place lies 1.54 eV deeper. The finer k-mesh moved r²SCAN+rVV10's binding energy from 8.12 to 8.38 eV, so it probably depends on the cell's size too.", "r²SCAN+rVV10": 8.38, "HSE06+rVV10": 8.26, "rev-vdW-DF2": 8.1, "RPBE": 7.16}], "agreement": {"margin": 0.1, "all methods": {"on_each_member's_sign": {"agree": 4, "disagree": 0}, "on_each_pair's_order": {"agree": 5, "disagree": 0, "too_close_to_tell": 1}}, "HSE06+rVV10 against r²SCAN+rVV10": {"on_each_member's_sign": {"agree": 4, "disagree": 0}, "on_each_pair's_order": {"agree": 6, "disagree": 0}, "mean_difference": -0.0525, "mean_absolute_difference_as_percent_of_the_mean_size": 1.4, "mean_absolute_difference_in_changes_between_members_as_percent_of_their_mean_size": 6.3}, "rev-vdW-DF2 against r²SCAN+rVV10": {"on_each_member's_sign": {"agree": 4, "disagree": 0}, "on_each_pair's_order": {"agree": 6, "disagree": 0}, "mean_difference": -0.323, "mean_absolute_difference_as_percent_of_the_mean_size": 3.6, "mean_absolute_difference_in_changes_between_members_as_percent_of_their_mean_size": 13.9}, "RPBE against r²SCAN+rVV10": {"on_each_member's_sign": {"agree": 4, "disagree": 0}, "on_each_pair's_order": {"agree": 5, "disagree": 0, "too_close_to_tell": 1}, "mean_difference": -1.17, "mean_absolute_difference_as_percent_of_the_mean_size": 13.0, "mean_absolute_difference_in_changes_between_members_as_percent_of_their_mean_size": 14.9}}}]}